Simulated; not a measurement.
{"formula": "GeSi2O6", "space_group": "C2/c", "property": "point defect", "of": {"defect": "Cl on O's site", "site": ["O", "8f", 0.1145, 0.1161, 0.5543]}, "method": {"name": "r²SCAN supercell at one k-point, searched from several starting structures in PBEsol, relaxed in VASP, given its energies by single points in our DFT code, corrected for its size, and set against HSE06's band edges", "program": "VASP 6.6.1 for the supercells' structures, with our DFT code for their energies, our DFT code for the band edges and the permittivity, and pydefect 0.10.1 for the correction", "known_error": "Twenty donors' levels were 0.15 eV from measured ones on average, but the seven deeper than 0.1 eV were 0.4 off and the worst 1.4; formation energies were 0.5 eV off for Schottky and Frenkel pairs, nearly all in halides, and a like calculation of neutral oxygen vacancies was 0.8 eV off. All those tests but the oxygen vacancies' had VASP's energies for the supercells, and not our DFT code's. The cells weren't relaxed again in our DFT code, which would usually change the energies only slightly. A capture's relaxation and emission peak are more sensitive to that."}, "notes": ["The remaining notes are on the crystal's structure and ground state.", "The gap in r²SCAN is typically 20 to 30% too narrow, by our tests."], "caution": "Some of these results are doubtful; see the notes after them.", "structure": {"cell": {"a": 10.458, "b": 10.718, "c": 5.202, "beta": 120.38}, "sites": [["Ge", "4e", 0, 0.2088, 0.25], ["Si", "8f", 0.2117, 0.4201, 0.2928], ["O", "8f", 0.1145, 0.1161, 0.5543], ["O", "8f", 0.1092, 0.297, 0.1539], ["O", "8f", 0.1745, 0.4807, 0.5319]], "relaxed_in": "r²SCAN", "starting_structure": "a calculated one from the Alexandria database"}, "values": {"host_band_gap_eV": 6.63, "stable_charges": [1, 0, -1], "transition_levels": [{"charges": "+1/0", "above_valence_band_eV": 4.11, "below_conduction_band_eV": 2.52}, {"charges": "0/-1", "above_valence_band_eV": 4.57, "below_conduction_band_eV": 2.06}], "formation_energy_with_fermi_level_at_valence_band_top_eV": {"+1": -1.63, "0": 2.48, "-1": 7.05}, "formation_energy_with_fermi_level_in_mid_gap_eV": 1.69, "growth_for_these_energies": {"favours_the_defect": "most", "chemical_potentials_from_elements_at_0_K_eV": {"Cl": -1.37, "O": -2.73}, "in_equilibrium_with": ["the phases into which the crystal would decompose, in its place", "elemental Ge", "solid GeO₂ from the Materials Project", "solid GeCl₄ from the Materials Project"]}, "unpaired_electrons": {"+1": 0, "0": 1, "-1": 0}, "capture_of_a_carrier": {"charge_before": 0, "captures": "hole", "zero_phonon_line_eV": 4.11, "relaxation_energy_eV": 2.44, "mean_phonon_energy_meV": 47, "huang_rhys_factor": null, "classical_barrier_to_nonradiative_capture_eV": 0.28, "emission_peak_if_radiative_eV": 1.67, "emission_width_at_300_K_eV": 0.94}}, "ground_state": {"method": "r²SCAN", "program": "our DFT code", "energy_above_hull_meV_per_atom": 42, "magnetic_order": "none"}, "notes_on_the_results": {"notes": ["Charges from +1 to −1 were calculated, in a supercell of 72 atoms whose images lie 10.5 Å apart. There, at one mean-value k-point, away from Γ, VASP relaxed 14 defect structures with PBEsol, and then, with r²SCAN, the best at each charge that the defect held. A relaxation stops, often at its first step in the second functional, once it is predicted to gain under 4 meV more in the first or 8 meV in the second, and that gain is counted. One that runs out of steps may have up to 50 meV left. The size correction (after Kumagai and Oba) uses a static permittivity of 3.7 to 5.1 by axis. Of three sites it is on the one that is lowest at a charge of +1, by 0.03 and 1.02 eV in PBEsol. Its other charges were started only there, and on another site its levels may differ.", "Aligned by the mean electrostatic potential, HSE06's valence-band top lies 0.87 eV below r²SCAN's, and its conduction-band bottom 0.35 eV above r²SCAN's, whose gap is 5.41 eV with the supercell's settings. Unless it is said below, a deep level stays put while those edges move, so its depth changes by that edge's shift.", "The formation energies and levels are from single points in our DFT code with r²SCAN, at the same k-point, on the structures that VASP relaxed: the perfect cell's and the defect's at charges of +1, 0 and −1. The elements' energies are our DFT code's too, as the chemical potentials are. The structures, the spins, the orbitals that decide which states count and the relaxation that follows a capture are VASP's. So are r²SCAN's own gap and band edges above, and the energy by which the perfect crystal traps a carrier, which therefore compares only roughly with the energies here.", "At a charge of +1, it has 1 Si at 2.16 Å and 1 Ge at 2.25 Å, where O had 1 Si at 1.62 Å and 1 Ge at 1.74 Å, and lies 0.5 Å off the site. At a charge of 0, with one unpaired electron and 50% of the atoms' spin on one Ge, it has 1 Si at 2.01 Å, where O had 1 Si at 1.62 Å and 1 Ge at 1.74 Å (of which 1 Ge is now 3.30 Å away), and lies 0.5 Å off the site, and one Ge atom has moved 1.4 Å away from the defect's site. At a charge of −1, it has 1 Si at 2.00 Å, where O had 1 Si at 1.62 Å and 1 Ge at 1.74 Å (of which 1 Ge is now 3.51 Å away), and lies 0.5 Å off the site, and one Ge atom has moved 1.6 Å away from the defect's site.", "These energies put the crystal 42 meV per atom above its competing phases of other formulas, so it is taken as level with them, which narrows the chemical potentials' range or fixes them.", "At a charge of 0 the defect can capture a hole from the valence-band top, which frees 4.11 eV. The atoms then move, by 10.0 amu^½ Å in mass-weighted distance, and give 2.44 eV to phonons, so the emission peaks at 1.67 eV. Of that relaxation, 0.25 eV is the correction for the cell's size, mostly for the ions' polarisation beyond it. The motion and its forces are only those within the cell. By the forces that set off that motion, the phonons' mean energy is 47 meV, and so the Huang–Rhys factor is 52. That makes the band 0.80 eV wide at half its height in the cold, and 0.94 eV at 300 K. The two states' parabolas cross 0.28 eV up, which is the classical barrier to capture without light. Any error in HSE06's gap passes into these energies. Stiff modes rule the phonons' mean energy, and far softer ones the atoms' motion, so that Huang–Rhys factor can't be trusted. The hole is taken from its band's edge, though by this method it first traps itself in this crystal, by 0.71 eV, which would lower the zero-phonon line by as much. In our tests in GaN, this method's emission peaks were 0.15 to 0.9 eV too low.", "Cl₂ and O₂ are taken as no richer than at 1000 K and 1 bar, and all else is at 0 K. With the Fermi level less than 1.63 eV above the valence-band top its energy is below zero, so it would form until it had pushed the Fermi level back. The supercell's shape and volume were held, and the strain around this Cl reaches its images, so the formation energies may be too high or too low.", "Only the nearest neighbours are listed, so longer bonds may be left out. HSE06 often makes so wide a gap too narrow, by a few tenths of an eV or, in the widest, by over 2 eV, so levels may lie further from one edge or both than is given, and one just inside the true gap may be missed. The edges' error also passes into the formation energies of charged states, and of those with a shallow or localised carrier.", "The remaining notes are on the crystal's structure and ground state.", "The crystal's relaxation moved far from the starting structure."]}, "run_times": {"this_property": ["Our DFT code, r²SCAN single point, 5 runs: from 8 s (18 atoms, 45 k-points) to 64 s (72 atoms, 1 k-point, spin-polarised) on 4 vCPUs (Intel Xeon), summing to 2.7 min.", "Our DFT code, HSE06 single point (18 atoms, 24 k-points): 36 s on 16 vCPUs (AMD EPYC).", "Our DFT code, r²SCAN single point with band energies (18 atoms, 90 k-points, bands at 4 k-points): 16 s on 4 vCPUs (AMD EPYC).", "Our DFT code, r²SCAN DFPT Γ-point phonons, permittivity and Born charges with their ground state (18 atoms, 45 k-points, further k-points of its own for the field's response): 29 s on 16 vCPUs (AMD EPYC).", "pydefect, finite-size charge corrections, 15 runs: 2 to 3 s each on 4 vCPUs (Intel Xeon), summing to 35 s.", "Its runs, timed or not, include those on the perfect crystal, and any on an element, but not those behind its hull of competing phases."]}}